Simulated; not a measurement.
{"formula": "Sr4Sb2O9", "space_group": "P2_1/c", "property": "electric field gradients and quadrupole couplings", "method": {"name": "r²SCAN", "program": "dft", "known_error": "In our tests on 74 crystals, 83 quadrupole couplings of various elements lay typically 10% from the measured ones, and within 25% four times in five, though small ones can be far off."}, "notes": ["The gradients are for atoms at rest. Vzz is the tensor's principal value of largest size. A coupling is the size of eQVzz/h, for the isotope's tabulated quadrupole moment Q (Stone, IAEA, INDC(NDS)-0833, 2021). A site's number counts its element's sites in the structure's order.", "Spin–orbit coupling is left out, which can move the gradients at and beside Sb. In our tests it moved some heavy elements' by next to nothing, and Bi's in Bi₂Se₃ by over half.", "The remaining notes are on the crystal's structure and ground state.", "The gap in r²SCAN is typically 20 to 30% too narrow, by our tests."], "values": {"sites": {"Sr1": {"Vzz_1e21_V_per_m2": 6.96, "asymmetry": 0.71, "isotope": "87Sr", "quadrupole_coupling_size_MHz": 51.3, "highest_NQR_line_MHz": 8.19}, "Sr2": {"Vzz_1e21_V_per_m2": 2.89, "asymmetry": 0.46, "isotope": "87Sr", "quadrupole_coupling_size_MHz": 21.3, "highest_NQR_line_MHz": 3.49}, "Sr3": {"Vzz_1e21_V_per_m2": -2.72, "asymmetry": 0.64, "isotope": "87Sr", "quadrupole_coupling_size_MHz": 20.0, "highest_NQR_line_MHz": 3.23}, "Sr4": {"Vzz_1e21_V_per_m2": -5.74, "asymmetry": 0.67, "isotope": "87Sr", "quadrupole_coupling_size_MHz": 42.4, "highest_NQR_line_MHz": 6.79}, "Sb1": {"Vzz_1e21_V_per_m2": -2.48, "asymmetry": 0.49, "Vzz_axis": "at 31° to its shortest bond (to O)", "isotope": "121Sb", "quadrupole_coupling_size_MHz": 32.6, "highest_NQR_line_MHz": 9.38}, "Sb2": {"Vzz_1e21_V_per_m2": 35.1, "asymmetry": 0.13, "Vzz_axis": "at 90° to its shortest bond (to O)", "isotope": "121Sb", "quadrupole_coupling_size_MHz": 461, "highest_NQR_line_MHz": 138}, "Sb3": {"Vzz_1e21_V_per_m2": -15.9, "asymmetry": 0.41, "Vzz_axis": "towards a neighbouring O", "isotope": "121Sb", "quadrupole_coupling_size_MHz": 209, "highest_NQR_line_MHz": 60.8}, "O1": {"Vzz_1e21_V_per_m2": 12.4, "asymmetry": 0.02, "isotope": "17O", "quadrupole_coupling_size_MHz": 7.67, "highest_NQR_line_MHz": 2.3}, "O2": {"Vzz_1e21_V_per_m2": 8.89, "asymmetry": 0.06, "isotope": "17O", "quadrupole_coupling_size_MHz": 5.5, "highest_NQR_line_MHz": 1.65}, "O3": {"Vzz_1e21_V_per_m2": 12.0, "asymmetry": 0.11, "isotope": "17O", "quadrupole_coupling_size_MHz": 7.42, "highest_NQR_line_MHz": 2.22}, "O4": {"Vzz_1e21_V_per_m2": 12.5, "asymmetry": 0.12, "isotope": "17O", "quadrupole_coupling_size_MHz": 7.74, "highest_NQR_line_MHz": 2.32}, "O5": {"Vzz_1e21_V_per_m2": 7.29, "asymmetry": 0.27, "isotope": "17O", "quadrupole_coupling_size_MHz": 4.51, "highest_NQR_line_MHz": 1.34}, "O6": {"Vzz_1e21_V_per_m2": 7.09, "asymmetry": 0.09, "isotope": "17O", "quadrupole_coupling_size_MHz": 4.39, "highest_NQR_line_MHz": 1.31}, "O7": {"Vzz_1e21_V_per_m2": 9.45, "asymmetry": 0.12, "isotope": "17O", "quadrupole_coupling_size_MHz": 5.85, "highest_NQR_line_MHz": 1.75}, "O8": {"Vzz_1e21_V_per_m2": 8.55, "asymmetry": 0.41, "isotope": "17O", "quadrupole_coupling_size_MHz": 5.29, "highest_NQR_line_MHz": 1.54}, "O9": {"Vzz_1e21_V_per_m2": 8.79, "asymmetry": 0.26, "isotope": "17O", "quadrupole_coupling_size_MHz": 5.44, "highest_NQR_line_MHz": 1.61}}}, "structure": {"cell": {"a": 8.27, "b": 5.916, "c": 19.408, "beta": 114.97}, "sites": [["Sr", "4e", 0.0737, 0.0323, 0.832], ["Sr", "4e", 0.247, 0.5454, 0.9901], ["Sr", "4e", 0.3409, 0.0031, 0.3334], ["Sr", "4e", 0.4229, 0.0445, 0.1674], ["Sb", "2a", 0, 0, 0], ["Sb", "2b", 0.5, 0, 0], ["Sb", "4e", 0.169, 0.5084, 0.1606], ["O", "4e", 0.0216, 0.7244, 0.0657], ["O", "4e", 0.0416, 0.0213, 0.3195], ["O", "4e", 0.042, 0.2057, 0.0897], ["O", "4e", 0.2643, 0.5191, 0.5253], ["O", "4e", 0.272, 0.722, 0.7206], ["O", "4e", 0.2914, 0.1932, 0.7467], ["O", "4e", 0.3478, 0.0352, 0.624], ["O", "4e", 0.366, 0.6572, 0.4042], ["O", "4e", 0.4217, 0.2167, 0.4474]], "relaxed_in": "r²SCAN", "starting_structure": "a guess, made by putting other elements into another crystal's structure, and relaxing or resizing it with learned potentials"}, "ground_state": {"method": "r²SCAN", "program": "dft", "energy_above_hull_meV_per_atom": 11, "magnetic_order": "none"}, "notes_on_the_results": {"notes": ["By Löwdin's projections, Sb1's p orbital along the axis of Vzz holds 0.59 electrons, and the two across it 0.59 each on average; Sb2's p orbital along the axis of Vzz holds 0.58 electrons, and the two across it 0.60 each on average; Sb3's p orbital along the axis of Vzz holds 0.60 electrons, and the two across it 0.59 each on average. These counts move charge from anions to cations, so they compare only between sites with like neighbours, and to about 0.03 electron. In our tests an imbalance of under 0.2 electron followed the gradient poorly."]}, "run_times": {"this_property": ["r²SCAN single point with electric field gradients (60 atoms, 60 k-points): 52 s on 16 vCPUs (Intel Xeon).", "r²SCAN single point (60 atoms, 60 k-points): 54 s on 16 vCPUs (AMD EPYC).", "Together these used 28 vCPU-minutes."]}}